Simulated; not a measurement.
{"material": "amorphous SiO₂/largely crystalline HfO₂ with an oxide layer of 75% U and 25% B", "family": "dipole layers between amorphous silica and largely crystalline hafnia", "design": {"dopant": "U", "codopant": "B", "share": 25}, "added_cations_1e14_per_cm2": {"B": 1.81, "U": 5.44}, "method": "Learned potentials made this structure. NEP89 quenched the two films, and PET-MAD relaxed them, and then, with every mass set to 25 u, melted the middle of the stack at 5000 K, held it at 3200 K for 4.5 ps, cooled it to 1400 K in 9 ps and then to 100 K, and relaxed it. r²SCAN at 500 eV (PAW, Γ point, dipole correction) then relaxed it for up to 12 steps, towards 0.12 eV/Å. Atoms tagged 0 stayed where the potentials put them, and those tagged 2 moved as one body. The undoped stacks' and crystalline oxides' values were calculated beforehand in the DFT code, with the same PAW files. A threshold shift is the vacuum step of a blank, which is the same stack with a layer of HfO₂, less this stack's.", "check_against_measurements": "This method missed its check: for six elements, differences between mean shifts were 0.32 V off, where 0.25 was allowed and predicting no change gives 0.44. That supports a large change's direction, and not its size. The other quantities are unchecked. No measured shift was compared for B. No measured shift was compared for U.", "limits": "There is no silicon channel, gate metal or fixed charge, and the layer was put at the interface by hand. The potentials have no explicit long-range electrostatics. PET-MAD's energies favour large dipoles more than r²SCAN's do, so it probably exaggerates differences between layers. The slab's free faces can set its gap. The melt's height is fixed by an assumed volume for each oxide, which the added thickness mostly repeats.", "note": "This is one small glass. Its step scatters from glass to glass by 0.6 to 1.2 V, depending on the layer, so only the mean of many is a prediction. A state's shares are as the DFT code divides it among the atoms, and another division would give other shares.", "zero_of_the_shifts": "The blank only adds HfO₂ to HfO₂, which should shift nothing, yet its vacuum step lies 0.26 ± 0.05 V from that of the stack with no layer, for an unknown cause. So the zero of these shifts is unsure by about that much, and those from the blank were mostly more negative than the measured ones.", "threshold_shift_of_all_cells_V": {"mean": -0.336, "standard_error": 0.064, "cells": 117, "mean_from_the_stack_with_no_layer": -0.076}, "r2SCAN": {"vacuum_step_hafnia_less_silica_eV": -1.197, "slab_gap_eV": 1.937, "highest_filled_state_shares": {"O": 0.93, "Si": 0.0, "Hf": 0.04, "U": 0.03, "B": 0.0}, "lowest_empty_state_shares": {"O": 0.12, "Si": 0.0, "Hf": 0.01, "U": 0.87, "B": 0.0}, "threshold_shift_V": -0.391, "largest_force_left_eV_per_angstrom": 1.756, "dopants": {"B": {"effective_coordination_number": 2.99, "oxygen_bond_angstrom": 1.369, "share_of_its_oxygens_on_Si": 0.4, "share_of_its_oxygens_on_Hf": 0.4}, "U": {"effective_coordination_number": 4.23, "oxygen_bond_angstrom": 1.999, "share_of_its_oxygens_on_Si": 0.12, "share_of_its_oxygens_on_Hf": 0.58}}, "Si_O_Si_bridges": 45, "oxygens_on_one_Si": 6, "O_O_bonds": 0}, "structure_from_the_learned_potentials": {"cell_angstrom": [10.5, 10.5, 30.0], "elements": "O Si O O Si O O O O O O O Si Si O O Si Si O O Si O O O O O O Si Si O Si Si O Si Si Si O Si O O O Si Si O O O O O Si Si O O Si Si O O O O O O Si O O O O Si O O O O Si O O O O Hf O O Hf O O O O O O O Hf O O O O O O Hf O O O O Hf O O O Hf Hf O O Hf Hf O O O O O O O O Hf O Hf O Hf Hf O Hf O Hf O Hf O Hf Hf O Hf O O Hf O Hf Hf O O Hf O Hf O O U O O O O O U O O O B O U O U O O O B U O O O O O U O", "tags": "11101010001001110000010010011111101100010101111100010010000101001011001012222211221111222121212211221211112221111112122212222121211121212221121111111111111111111111111111111", "positions_angstrom": [[1.631, 6.721, 12.718], [1.964, 8.114, 11.952], [10.431, 1.266, 9.917], [10.174, 3.996, 5.185], [4.711, 1.368, 12.726], [6.128, 1.006, 5.662], [4.918, 1.987, 9.437], [4.032, 7.667, 8.286], [0.287, 7.834, 7.5], [8.171, 8.088, 7.85], [5.401, 10.458, 12.289], [9.475, 1.37, 5.576], [5.433, 10.312, 6.557], [3.704, 3.146, 9.231], [9.56, 9.166, 9.822], [9.175, 0.113, 11.953], [9.619, 8.668, 8.25], [2.504, 10.096, 6.818], [2.319, 4.42, 5.563], [2.261, 8.677, 6.016], [0.765, 8.012, 5.956], [7.177, 7.113, 9.963], [1.303, 0.606, 6.446], [10.314, 9.224, 5.345], [7.462, 6.336, 12.668], [5.412, 8.695, 6.239], [7.575, 3.194, 5.486], [1.796, 2.069, 12.871], [4.701, 9.099, 11.765], [3.765, 4.049, 10.6], [6.558, 6.586, 11.352], [9.263, 0.222, 10.334], [10.378, 3.937, 9.661], [4.936, 7.294, 6.982], [4.92, 4.184, 11.745], [0.792, 2.643, 10.095], [6.409, 2.52, 7.789], [6.594, 1.3, 8.85], [6.242, 6.45, 7.429], [2.192, 2.479, 9.273], [8.523, 5.543, 8.408], [10.334, 10.184, 13.038], [10.264, 0.127, 6.23], [7.828, 0.932, 9.791], [1.079, 2.876, 11.665], [3.325, 8.763, 12.554], [6.024, 5.111, 10.975], [5.592, 7.767, 11.862], [9.132, 2.937, 5.893], [0.816, 5.0, 5.817], [6.099, 10.469, 8.04], [2.216, 7.942, 10.328], [6.217, 2.586, 6.164], [9.75, 4.507, 8.282], [2.224, 3.09, 14.03], [9.269, 3.171, 7.497], [0.504, 5.069, 7.415], [4.152, 6.164, 6.105], [0.719, 6.55, 5.252], [4.377, 9.387, 10.207], [3.755, 4.588, 6.336], [4.632, 4.993, 13.114], [2.544, 9.824, 8.41], [3.454, 4.271, 7.9], [0.749, 9.12, 12.239], [7.463, 6.754, 8.422], [5.453, 2.678, 12.126], [6.257, 3.721, 14.916], [3.888, 0.28, 6.416], [4.923, 3.544, 5.837], [3.26, 8.674, 9.301], [9.679, 10.195, 7.692], [5.255, 7.153, 15.014], [2.786, 2.468, 22.795], [0.06, 2.46, 22.99], [4.19, 7.71, 23.285], [2.818, 0.711, 24.746], [8.069, 0.712, 24.747], [2.924, 2.624, 20.599], [3.915, 0.653, 21.218], [0.054, 5.956, 22.994], [8.063, 4.211, 24.761], [6.825, 2.832, 17.937], [4.031, 4.285, 21.21], [3.975, 5.474, 18.989], [4.788, 1.388, 14.34], [9.436, 4.207, 23.286], [2.814, 4.208, 24.756], [0.379, 0.705, 24.805], [10.171, 7.536, 17.114], [2.777, 5.954, 22.798], [1.561, 4.181, 20.832], [8.027, 5.954, 22.8], [8.002, 5.759, 20.66], [8.036, 2.47, 22.8], [0.06, 9.455, 22.986], [8.948, 3.946, 16.173], [3.782, 7.777, 21.099], [1.527, 2.459, 24.378], [8.066, 7.708, 24.751], [1.562, 0.98, 20.202], [5.625, 7.714, 24.815], [8.593, 2.331, 17.111], [7.979, 9.616, 20.642], [6.143, 9.121, 20.011], [9.429, 2.752, 18.971], [4.19, 4.211, 23.285], [6.778, 2.462, 24.382], [5.306, 9.459, 22.994], [0.71, 4.704, 17.204], [5.81, 10.482, 17.677], [4.601, 3.673, 16.932], [9.013, 7.675, 21.09], [9.355, 4.191, 21.175], [4.562, 2.376, 19.345], [0.375, 7.708, 24.81], [0.387, 4.276, 19.225], [5.63, 0.711, 24.808], [9.442, 7.706, 23.282], [5.622, 4.211, 24.814], [5.112, 0.365, 19.547], [4.195, 0.713, 23.282], [2.814, 7.708, 24.753], [6.774, 5.96, 24.386], [5.311, 2.463, 22.993], [8.276, 2.444, 20.65], [5.303, 5.962, 22.999], [2.41, 9.324, 20.729], [2.784, 9.458, 22.797], [2.761, 6.01, 20.669], [10.406, 7.554, 19.391], [9.612, 0.568, 17.365], [1.526, 9.455, 24.378], [9.258, 0.671, 21.164], [8.036, 9.458, 22.798], [9.59, 9.338, 16.375], [0.372, 4.206, 24.812], [9.446, 0.707, 23.28], [6.776, 9.46, 24.38], [8.516, 8.767, 18.876], [1.28, 9.962, 16.687], [1.522, 5.955, 24.382], [6.56, 6.457, 19.523], [9.816, 5.732, 16.142], [3.142, 1.351, 12.291], [7.28, 1.359, 15.816], [5.664, 5.425, 14.992], [9.785, 6.583, 12.852], [3.574, 1.372, 16.753], [3.281, 9.999, 18.981], [6.379, 5.705, 17.085], [1.256, 7.682, 20.998], [5.411, 1.56, 16.292], [0.582, 5.69, 14.622], [6.91, 4.011, 20.365], [1.929, 2.862, 18.648], [0.521, 6.314, 13.406], [8.358, 6.292, 14.791], [2.23, 3.638, 16.068], [6.93, 0.981, 20.305], [1.472, 0.595, 18.175], [9.741, 9.574, 14.422], [4.73, 7.876, 17.813], [0.745, 0.966, 13.419], [8.567, 6.426, 13.458], [5.523, 4.373, 18.625], [9.292, 5.76, 19.094], [3.175, 5.136, 15.632], [7.647, 8.693, 16.422], [1.071, 2.207, 16.304], [0.773, 9.37, 19.213], [6.503, 8.072, 17.934], [1.35, 6.117, 19.172]]}, "structure_after_r2SCAN": {"cell_angstrom": [10.5, 10.5, 30.0], "elements": "O Si O O Si O O O O O O O Si Si O O Si Si O O Si O O O O O O Si Si O Si Si O Si Si Si O Si O O O Si Si O O O O O Si Si O O Si Si O O O O O O Si O O O O Si O O O O Si O O O O Hf O O Hf O O O O O O O Hf O O O O O O Hf O O O O Hf O O O Hf Hf O O Hf Hf O O O O O O O O Hf O Hf O Hf Hf O Hf O Hf O Hf O Hf Hf O Hf O O Hf O Hf Hf O O Hf O Hf O O U O O O O O U O O O B O U O U O O O B U O O O O O U O", "tags": "11101010001001110000010010011111101100010101111100010010000101001011001012222211221111222121212211221211112221111112122212222121211121212221121111111111111111111111111111111", "positions_angstrom": [[1.705, 6.726, 12.695], [2.004, 8.145, 11.965], [10.448, 1.263, 9.856], [10.174, 3.996, 5.185], [4.778, 1.36, 12.616], [6.128, 1.006, 5.662], [4.922, 1.984, 9.438], [4.032, 7.667, 8.286], [0.287, 7.834, 7.5], [8.171, 8.088, 7.85], [5.486, 10.463, 12.178], [9.475, 1.37, 5.576], [5.433, 10.312, 6.557], [3.706, 3.141, 9.203], [9.572, 9.17, 9.827], [9.262, 0.175, 11.94], [9.619, 8.668, 8.25], [2.504, 10.096, 6.818], [2.319, 4.42, 5.563], [2.261, 8.677, 6.016], [0.765, 8.012, 5.956], [7.213, 7.137, 9.966], [1.303, 0.606, 6.446], [10.314, 9.224, 5.345], [7.49, 6.304, 12.678], [5.412, 8.695, 6.239], [7.575, 3.194, 5.486], [1.897, 2.067, 12.765], [4.764, 9.09, 11.725], [3.78, 4.074, 10.557], [6.599, 6.568, 11.332], [9.284, 0.236, 10.311], [10.373, 3.94, 9.661], [4.936, 7.294, 6.982], [4.949, 4.227, 11.669], [0.796, 2.64, 10.044], [6.409, 2.52, 7.789], [6.594, 1.3, 8.85], [6.242, 6.45, 7.429], [2.198, 2.479, 9.237], [8.523, 5.543, 8.408], [10.381, 10.262, 13.062], [10.264, 0.127, 6.23], [7.834, 0.928, 9.791], [1.106, 2.858, 11.61], [3.391, 8.774, 12.533], [6.104, 5.089, 10.907], [5.644, 7.748, 11.88], [9.132, 2.937, 5.893], [0.816, 5.0, 5.817], [6.099, 10.469, 8.04], [2.209, 7.986, 10.339], [6.217, 2.586, 6.164], [9.75, 4.507, 8.282], [2.447, 3.185, 13.805], [9.269, 3.171, 7.497], [0.504, 5.069, 7.415], [4.152, 6.164, 6.105], [0.719, 6.55, 5.252], [4.422, 9.345, 10.175], [3.755, 4.588, 6.336], [4.656, 5.206, 12.941], [2.544, 9.824, 8.41], [3.454, 4.271, 7.9], [0.791, 9.122, 12.357], [7.463, 6.754, 8.422], [5.459, 2.743, 12.119], [6.02, 3.925, 14.781], [3.888, 0.28, 6.416], [4.923, 3.544, 5.837], [3.26, 8.676, 9.294], [9.679, 10.195, 7.692], [5.353, 7.567, 15.127], [2.862, 2.726, 22.532], [0.137, 2.718, 22.726], [4.267, 7.967, 23.022], [2.895, 0.969, 24.482], [8.146, 0.97, 24.483], [2.925, 2.781, 20.412], [4.09, 0.844, 20.948], [0.13, 6.214, 22.731], [8.14, 4.469, 24.497], [6.769, 3.015, 17.738], [4.146, 4.532, 20.908], [3.894, 5.727, 18.739], [4.901, 1.336, 14.224], [9.513, 4.465, 23.022], [2.89, 4.466, 24.492], [0.456, 0.963, 24.541], [10.377, 7.81, 16.968], [2.854, 6.212, 22.534], [1.63, 4.365, 20.587], [8.104, 6.212, 22.536], [8.017, 6.066, 20.33], [8.113, 2.728, 22.536], [0.137, 9.713, 22.723], [8.862, 4.293, 16.112], [3.873, 8.022, 20.826], [1.604, 2.717, 24.114], [8.143, 7.965, 24.487], [1.686, 1.137, 20.174], [5.702, 7.972, 24.552], [8.587, 2.615, 16.918], [8.065, 9.876, 20.302], [6.267, 9.337, 19.483], [9.394, 3.066, 18.754], [4.266, 4.469, 23.021], [6.855, 2.72, 24.119], [5.383, 9.717, 22.73], [0.815, 4.954, 17.053], [5.632, 10.682, 17.266], [4.546, 4.008, 16.887], [9.02, 7.915, 20.8], [9.409, 4.502, 20.876], [4.516, 2.595, 19.098], [0.452, 7.966, 24.546], [0.351, 4.566, 19.089], [5.706, 0.969, 24.544], [9.518, 7.963, 23.019], [5.699, 4.469, 24.55], [5.217, 0.582, 19.256], [4.272, 0.97, 23.018], [2.891, 7.965, 24.489], [6.85, 6.218, 24.122], [5.388, 2.721, 22.729], [8.329, 2.675, 20.43], [5.38, 6.22, 22.735], [2.501, 9.655, 20.458], [2.861, 9.716, 22.533], [2.798, 6.313, 20.448], [10.493, 7.913, 19.196], [9.802, 0.964, 17.206], [1.603, 9.713, 24.114], [9.312, 0.946, 20.907], [8.113, 9.716, 22.534], [9.674, 9.606, 16.43], [0.449, 4.464, 24.548], [9.523, 0.965, 23.016], [6.853, 9.717, 24.116], [9.011, 9.372, 18.672], [1.292, 10.158, 16.438], [1.599, 6.213, 24.118], [6.534, 6.606, 19.147], [9.837, 6.009, 16.127], [3.212, 1.309, 12.181], [7.298, 1.624, 15.644], [5.542, 5.727, 14.824], [9.863, 6.43, 12.666], [3.497, 1.778, 16.416], [3.366, 10.377, 18.656], [6.329, 6.002, 16.773], [1.319, 8.021, 20.804], [5.398, 1.958, 16.081], [0.607, 5.626, 14.534], [6.93, 4.257, 20.159], [1.81, 2.914, 18.444], [0.58, 6.247, 13.297], [8.592, 6.648, 14.678], [2.167, 4.003, 15.715], [7.011, 1.236, 19.972], [1.612, 0.908, 17.824], [9.711, 9.768, 14.449], [4.407, 8.025, 17.723], [0.865, 1.007, 13.417], [8.674, 6.471, 13.347], [5.435, 4.585, 18.635], [9.318, 6.065, 18.765], [3.259, 5.466, 15.32], [7.712, 8.695, 16.48], [0.956, 2.627, 15.927], [1.028, 9.636, 18.903], [6.071, 8.238, 17.307], [1.334, 6.359, 19.047]]}, "run_times": ["melt and quench of 2 cells with the learned potential PET-MAD, 64 runs (173 atoms): 2,401 to 6,276 s each on 4 vCPUs (AMD EPYC, Intel Xeon).", "r²SCAN relaxation, 126 runs (173 atoms): 574 to 7,458 s each on 16 vCPUs (AMD EPYC, Intel Xeon).", "HSE06 single point, 4 runs (173 atoms): 693 to 2,666 s each on 16 vCPUs (AMD EPYC, Intel Xeon)."]}